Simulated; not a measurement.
{"formula": "C6H4N2O7U", "space_group": "P2_12_12_1", "property": "electric field gradients and quadrupole couplings", "method": {"name": "r²SCAN+rVV10", "program": "dft", "known_error": "In our tests on 74 crystals, 83 quadrupole couplings of various elements lay typically 10% from the measured ones, and within 25% four times in five, though small ones can be far off."}, "notes": ["The gradients are for atoms at rest. Vzz is the tensor's principal value of largest size. A coupling is the size of eQVzz/h, for the isotope's tabulated quadrupole moment Q (Stone, IAEA, INDC(NDS)-0833, 2021). A site's number counts its element's sites in the structure's order. The gradients are calculated with harder PAW data than usual, which can change the gradients at elements other than U by about a tenth.", "Spin–orbit coupling is left out, which can move the gradients at and beside U. In our tests it moved some heavy elements' by next to nothing, and Bi's in Bi₂Se₃ by over half.", "Our tests had no ²H, and no ¹⁴N in a molecule. Where water or a CH₃, NH₃ or NH₄ group turns, a measured coupling is an average, and can be far smaller.", "The remaining notes are on the crystal's structure and ground state.", "Where empty 5f levels set the gap, that in r²SCAN+rVV10 can be far narrower than a hybrid functional's, and we haven't tested it against measurement.", "With spin–orbit coupling a gap in r²SCAN+rVV10 is usually too narrow, so it needn't be nearer the real one than the gap without."], "caution": "Some of these results are doubtful; see the notes after them.", "values": {"sites": {"U": {"Vzz_1e21_V_per_m2": 112, "asymmetry": 0.17, "Vzz_axis": "towards a neighbouring O"}, "C1": {"Vzz_1e21_V_per_m2": 4.39, "asymmetry": 0.14}, "C2": {"Vzz_1e21_V_per_m2": 2.91, "asymmetry": 0.66}, "C3": {"Vzz_1e21_V_per_m2": 4.61, "asymmetry": 0.53}, "C4": {"Vzz_1e21_V_per_m2": 3.28, "asymmetry": 0.6}, "C5": {"Vzz_1e21_V_per_m2": 4.52, "asymmetry": 0.5}, "C6": {"Vzz_1e21_V_per_m2": 4.23, "asymmetry": 0.36}, "O1": {"Vzz_1e21_V_per_m2": -11.5, "asymmetry": 0.69, "isotope": "17O", "quadrupole_coupling_size_MHz": 7.1, "highest_NQR_line_MHz": 1.98}, "O2": {"Vzz_1e21_V_per_m2": -11.9, "asymmetry": 0.77, "isotope": "17O", "quadrupole_coupling_size_MHz": 7.39, "highest_NQR_line_MHz": 2.03}, "O3": {"Vzz_1e21_V_per_m2": 0.45, "asymmetry": 0.47, "isotope": "17O", "quadrupole_coupling_size_MHz": 0.276, "highest_NQR_line_MHz": 0.08}, "O4": {"Vzz_1e21_V_per_m2": -10.5, "asymmetry": 0.97, "isotope": "17O", "quadrupole_coupling_size_MHz": 6.53, "highest_NQR_line_MHz": 1.74}, "O5": {"Vzz_1e21_V_per_m2": -11.9, "asymmetry": 0.73, "isotope": "17O", "quadrupole_coupling_size_MHz": 7.36, "highest_NQR_line_MHz": 2.04}, "O6": {"Vzz_1e21_V_per_m2": -13.1, "asymmetry": 0.32, "isotope": "17O", "quadrupole_coupling_size_MHz": 8.13, "highest_NQR_line_MHz": 2.39}, "O7": {"Vzz_1e21_V_per_m2": 0.47, "asymmetry": 0.66, "isotope": "17O", "quadrupole_coupling_size_MHz": 0.292, "highest_NQR_line_MHz": 0.082}, "N1": {"Vzz_1e21_V_per_m2": -7.81, "asymmetry": 0.49, "isotope": "14N", "quadrupole_coupling_size_MHz": 3.86, "highest_NQR_line_MHz": 3.36}, "N2": {"Vzz_1e21_V_per_m2": -9.9, "asymmetry": 0.45, "isotope": "14N", "quadrupole_coupling_size_MHz": 4.89, "highest_NQR_line_MHz": 4.22}, "H1": {"Vzz_1e21_V_per_m2": 2.52, "asymmetry": 0.07, "isotope": "2H", "quadrupole_coupling_size_MHz": 0.174, "highest_NQR_line_MHz": 0.134}, "H2": {"Vzz_1e21_V_per_m2": 3.13, "asymmetry": 0.11, "isotope": "2H", "quadrupole_coupling_size_MHz": 0.217, "highest_NQR_line_MHz": 0.169}, "H3": {"Vzz_1e21_V_per_m2": 2.59, "asymmetry": 0.05, "isotope": "2H", "quadrupole_coupling_size_MHz": 0.179, "highest_NQR_line_MHz": 0.136}, "H4": {"Vzz_1e21_V_per_m2": 2.49, "asymmetry": 0.18, "isotope": "2H", "quadrupole_coupling_size_MHz": 0.172, "highest_NQR_line_MHz": 0.137}}}, "structure": {"cell": {"a": 8.826, "b": 9.85, "c": 10.294}, "sites": [["U", "4a", 0.0931, 0.0835, 0.46], ["C", "4a", 0.01, 0.3719, 0.3063], ["C", "4a", 0.0535, 0.4279, 0.4354], ["C", "4a", 0.059, 0.5648, 0.4676], ["C", "4a", 0.1256, 0.3713, 0.6414], ["C", "4a", 0.1296, 0.5085, 0.6742], ["C", "4a", 0.1621, 0.2556, 0.7308], ["O", "4a", 0.0059, 0.2445, 0.2981], ["O", "4a", 0.0177, 0.9521, 0.285], ["O", "4a", 0.0939, 0.566, 0.9783], ["O", "4a", 0.1668, 0.1403, 0.6739], ["O", "4a", 0.1871, 0.8664, 0.5274], ["O", "4a", 0.183, 0.2785, 0.8475], ["O", "4a", 0.2222, 0.8921, 0.8965], ["N", "4a", 0.089, 0.3333, 0.5221], ["N", "4a", 0.0984, 0.6044, 0.587], ["H", "4a", 0.0324, 0.6421, 0.3961], ["H", "4a", 0.1387, 0.7901, 0.5737], ["H", "4a", 0.1582, 0.5396, 0.7722], ["H", "4a", 0.2537, 0.1792, 0.9565]], "relaxed_in": "r²SCAN+rVV10", "starting_structure": "a measured one from the Crystallography Open Database"}, "ground_state": {"method": "r²SCAN+rVV10", "program": "dft", "energy_above_hull_meV_per_atom": 167, "magnetic_order": "none"}, "notes_on_the_results": {"notes": ["Where the asymmetry is near 1, Vzz's sign and axis say little.", "The remaining notes are on the crystal's structure and ground state.", "An estimate puts this formula's other structure higher. It rests on a stored DFT result in the DFT code's r²SCAN, shifted by a fit to the scale of the DFT code's r²SCAN+rVV10. Only the shift depends on a structure that a learned potential relaxed.", "The ground state's band edges weren't searched for again with spin–orbit coupling, so its gap with that may be too wide."]}, "run_times": {"this_property": ["r²SCAN+rVV10 single point with electric field gradients (80 atoms, 54 k-points, 800 eV cutoff): 8.0 min on 16 vCPUs (Intel Xeon)."]}}